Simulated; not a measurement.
{"formula": "ZrTa2Ga", "space_group": "Cmcm", "property": "relaxed structure and formation energy", "method": {"name": "r²SCAN", "program": "dft", "known_error": "On alloys and other crystals with few anions or none in our tests, it missed measured formation enthalpies by 0.05 eV per atom and volumes by 1.5% on average. Its competing phases and elements may have used any of our builds. Put on one zero, their energies agreed within 0.13 meV per atom in nine of ten, but about one magnetic run in fifty ended in another state."}, "notes": ["A learned potential took the relaxation's first steps, and DFT finished it. No distortion of lower symmetry was looked for, except any that an order of spins or orbitals brings, so the crystal may be unstable against one.", "The values with spin–orbit coupling rest on a further run, with no atom moved. All the others leave it out.", "The hull is built from a list of measured and predicted phases of these elements, in the same method. Most of those were relaxed by a learned potential and then loosely by DFT, which in a few left the potential's cell as it was.", "In our tests the cohesive energies of 22 transition metals missed by 0.4 eV per atom on average, and a compound carries its elements' errors in proportion.", "The states at the Fermi level are averaged over about 0.1 eV.", "A label such as Ta1 counts that element's sites, in the structure's order.", "The formation energy is relative to ω-Zr (lower in r²SCAN than its usual form), bcc Ta and α-Ga.", "Our list of phases has no other structure of this formula, so none was compared."], "caution": "Some of these results are doubtful; see the notes after them.", "structure": {"cell": {"a": 3.531, "b": 19.891, "c": 4.273}, "sites": [["Zr", "4c", 0, 0.1949, 0.25], ["Ta", "4c", 0, 0.5633, 0.25], ["Ta", "4c", 0, 0.9458, 0.25], ["Ga", "4c", 0, 0.3385, 0.25]], "relaxed_in": "r²SCAN", "before_relaxation": {"source": "a calculated one from the Alexandria database", "space_group": "Cmcm", "cell": {"a": 4.222, "b": 19.936, "c": 3.631}, "sites": [["Zr", "4c", 0, 0.1952, 0.25], ["Ta", "4c", 0, 0.5569, 0.25], ["Ta", "4c", 0, 0.9394, 0.25], ["Ga", "4c", 0, 0.3376, 0.25]]}}, "values": {"formation_energy_eV_per_atom": -0.322, "energy_above_hull_meV_per_atom": 45, "cohesive_energy_eV_per_atom": 6.43, "band_gap_eV": 0.0, "states_at_fermi_level_per_eV_per_atom": 0.85, "unenhanced_sommerfeld_coefficient_mJ_per_K2_per_mol_of_atoms": 1.99, "density_g_per_cm3": 11.57, "volume_Å3_per_atom": 18.76, "magnetic_order": "none", "formation_energy_with_spin_orbit_eV_per_atom": -0.322, "band_gap_with_spin_orbit_eV": 0.0, "states_at_fermi_level_with_spin_orbit_per_eV_per_atom": 0.86, "dimensions_of_bonding": 3, "is_polar": false, "nearest_neighbours_Å": {"Ta–Ga": 2.77, "Ta–Ta": 2.78, "Zr–Ga": 2.85}, "neighbours": {"Zr": "5 Ga (4 at 2.85 and 1 at 2.86 Å), 4 Ta (2 at 3.16 and 2 at 3.52 Å) and 6 Zr at 3.53 Å", "Ta1": "10 Ta (6 at 2.78 to 2.93 and 4 at 3.30 to 3.53 Å), 2 Ga at 2.90 Å and 2 Zr at 3.16 Å", "Ta2": "2 Ga at 2.77 Å, 10 Ta (8 at 2.78 to 3.03 and 2 at 3.53 Å) and 2 Zr at 3.52 Å", "Ga": "4 Ta (2 at 2.77 and 2 at 2.90 Å) and 5 Zr (4 at 2.85 and 1 at 2.86 Å)"}, "shortest_distances_of_other_pairs_Å": {"Ga–Ga": 3.53}, "lowest_mixture_of_other_formulas": [{"formula": "ZrGa", "space_group": "I4_1/amd", "share_of_atoms": 0.5, "formation_energy_eV_per_atom": -0.724, "structure_is_from": "the Materials Project"}, {"formula": "Ta", "space_group": "P-42_1m", "share_of_atoms": 0.5, "formation_energy_eV_per_atom": -0.01, "lies_below_the_elements_reference": true, "structure_is_from": "the Materials Project"}], "energy_above_that_mixture_meV_per_atom": 45}, "notes_on_the_results": {"notes": ["The crystal's relaxation moved far from the starting structure.", "No lower state came from starting with parallel or opposed spins."]}, "run_times": {"relaxation_and_ground_state": ["The learned potential PET-MAD, first guess at the structure, which DFT may not use (8 atoms): 13 s on 4 vCPUs (Intel Xeon).", "r²SCAN single point, 15 runs (8 atoms): from 8 s to 27 s (both of those: 200 k-points, spin-polarised, light settings) on 4 vCPUs (AMD EPYC), summing to 4.1 min.", "r²SCAN single point, 4 runs (16 atoms, spin-polarised, light settings): from 13 s (100 k-points) to 21 s (120 k-points) on 16 vCPUs (AMD EPYC), summing to 70 s.", "r²SCAN relaxation, 3 runs (8 atoms): from 11 s (336 k-points, 7 steps) to 19 s (240 k-points, 14 steps) on 16 vCPUs (AMD EPYC), summing to 48 s.", "r²SCAN single point with band energies (8 atoms, 384 k-points, bands at 280 k-points): 7 s on 16 vCPUs (AMD EPYC).", "r²SCAN single point with density of states (8 atoms, 189 k-points, 1,512-point k-mesh for the density of states): 8 s on 16 vCPUs (AMD EPYC).", "r²SCAN+SOC single point with density of states (8 atoms, 189 k-points, 1,512-point k-mesh for the density of states): 25 s on 16 vCPUs (AMD EPYC).", "Together these used 59 vCPU-minutes."]}}